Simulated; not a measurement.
{"material": "MgPSe₃ on BiOI", "family": "stacked monolayers of unlike semiconductors", "design": {"first": "BiOI", "second": "MgPSe3"}, "what": "The band offsets of one monolayer on another. The barrier for an electron is the second sheet's conduction edge less the first's, and for a hole the first's valence edge less the second's. Where a sheet's two faces are of different elements, the one named last faces the other sheet. A polar sheet's free structure may be given either way up. No sheet's stability was tested. Structures are Cartesian, in Å.", "method": "Each free sheet is relaxed in r²SCAN+rVV10 within its structure type, after a rough relaxation in PBEsol. Its band edges against the vacuum are HSE06's, with r²SCAN's shift by spin–orbit coupling. A slightly strained common cell, relaxed in r²SCAN+rVV10, adds the dipole that joining makes. It stands for a twisted or incommensurate stack, on which the spacing and binding depend. The sheets' mixing of states and screening of each other are left out, as are excitons, and an alloy is one ordered cell. All is in VASP, without spin polarisation.", "check_against_measurements": {"summary": "No barrier for electrons was scored against a measurement in this family. Five between dichalcogenides of Mo, W or Pt were missed by 0.07 eV on average (Baranowski 2017, Li 2021, Catanzaro 2023, Zhao 2024, Zhang 2025). The one that was found for another sheet, from MoS₂ into BN, is converted from two measurements for holes that disagree (Xing 2020, Huberich 2026), and the calculation is 1.3 eV under their mean. The barrier for holes failed its check, mostly through doubtful measurements that it missed by up to 2.8 eV, as from WSe₂ into SnS₂ (Zribi 2019). It was 0.4 to 0.5 eV too small into BN from three dichalcogenides (Ulstrup 2019, Sushko 2020, Magorrian 2022), and 0.4 too large from MoSe₂ into PbI₂ (Xiao 2020). From WS₂ into GaS it is 0.97 eV, against 0.58 for stoichiometric GaS and 0.92 for a sulphur-poor film (Lu 2021). The least change below is a guess from those misses. No binding energy was checked.", "properties": {"barrier for electrons": {"bar": "unchecked", "least_change_taken_as_resolved": "0.6 eV"}}, "failed": {"barrier for holes": "an error in a change of 1.12 eV, against a bar of 0.35 and 1.07 for predicting no change, mostly through three doubtful measurements among nine"}}, "caution": "Some of these results are doubtful; see the notes after them.", "first": {"name": "BiOI", "formula": "BiOI", "structure_type": "square, like PbFCl", "edges_against_the_facing_vacuum_eV": {"r2SCAN": {"valence": -6.579, "conduction": -4.633}, "HSE06": {"valence": -6.897, "conduction": -4.55}, "HSE06_with_spin_orbit_shift": {"valence": -6.764, "conduction": -4.75}}, "edges_in_this_cell's_zone": ["0.72 Å⁻¹ from Γ", "Γ"], "gap_eV": 2.015, "least_direct_gap_eV": 2.223, "vacuum_rise_from_far_to_facing_side_eV": 0.0, "before_relaxing": {"symbols": ["I", "Bi", "O", "O", "Bi", "I"], "cell": [[3.876, 0.0, 0.0], [0.0, 3.876, 0.0], [0.0, 0.0, 19.9368]], "positions": [[0.0, 1.938, 7.0], [1.938, 0.0, 8.76], [0.0, 0.0, 9.9684], [1.938, 1.938, 9.9684], [0.0, 1.938, 11.1768], [1.938, 0.0, 12.9368]]}, "relaxed": {"symbols": ["I", "Bi", "O", "O", "Bi", "I"], "cell": [[3.985618, 0.0, 0.0], [0.0, 3.985618, 0.0], [0.0, 0.0, 20.15676]], "positions": [[0.0, 1.992809, 7.0], [1.992809, 0.0, 8.855105], [0.0, 0.0, 10.07838], [1.992809, 1.992809, 10.07838], [0.0, 1.992809, 11.301655], [1.992809, 0.0, 13.15676]]}}, "second": {"name": "MgPSe3", "formula": "MgPSe3", "structure_type": "a honeycomb of cations around pairs of P, like FePS₃", "edges_against_the_facing_vacuum_eV": {"r2SCAN": {"valence": -6.243, "conduction": -3.747}, "HSE06": {"valence": -6.587, "conduction": -3.539}, "HSE06_with_spin_orbit_shift": {"valence": -6.573, "conduction": -3.535}}, "edges_in_this_cell's_zone": ["K", "K"], "gap_eV": 3.039, "least_direct_gap_eV": 3.039, "vacuum_rise_from_far_to_facing_side_eV": -0.0, "before_relaxing": {"symbols": ["Mg", "Mg", "Se", "Se", "Se", "Se", "Se", "Se", "P", "P"], "cell": [[6.404, 0.0, 0.0], [-3.202, 5.546027, 0.0], [0.0, 0.0, 17.430287]], "positions": [[0.0, 0.0, 8.74005], [3.202, 1.848676, 8.690238], [1.034246, 1.860877, 7.0], [-1.07331, 1.883431, 10.430287], [-2.107556, 3.719905, 7.0], [-1.034246, 5.533825, 10.430287], [1.07331, 5.511272, 7.0], [2.107556, 3.674797, 10.430287], [0.0, 3.697351, 7.608513], [0.0, 3.697351, 9.821775]]}, "relaxed": {"symbols": ["Mg", "Mg", "Se", "Se", "Se", "Se", "Se", "Se", "P", "P"], "cell": [[6.390194, -0.0, 0.0], [-3.195097, 5.53407, 0.0], [0.0, 0.0, 17.432024]], "positions": [[0.0, 0.0, 8.762135], [3.195097, 1.84469, 8.66989], [1.029954, 1.853547, 7.0], [5.315292, 1.879497, 10.432025], [-2.104855, 3.715331, 7.0], [2.165143, -0.008857, 10.432025], [1.074901, 5.499263, 7.0], [2.104855, 3.663429, 10.432025], [0.0, 3.68938, 7.608555], [0.0, 3.68938, 9.82347]]}}, "alignment": "type II, with electrons in BiOI and holes in MgPSe₃, 1.82 eV apart", "barriers_from_first_into_second_eV": {"electron": 1.221, "hole": -0.197}, "stack": {"principal_strains": [[0.0197, -0.0001], [0.0001, -0.0186]], "spacing_A": 3.727, "rigid_binding_meV_per_A2": 11.37, "rise_of_second_sheet_by_the_dipole_eV": 0.006, "before_relaxing": {"symbols": ["I", "Bi", "O", "O", "Bi", "I", "I", "Bi", "O", "O", "Bi", "I", "I", "Bi", "O", "O", "Bi", "I", "I", "Bi", "O", "O", "Bi", "I", "I", "Bi", "O", "O", "Bi", "I", "I", "Bi", "O", "O", "Bi", "I", "I", "Bi", "O", "O", "Bi", "I", "I", "Bi", "O", "O", "Bi", "I", "I", "Bi", "O", "O", "Bi", "I", "I", "Bi", "O", "O", "Bi", "I", "I", "Bi", "O", "O", "Bi", "I", "I", "Bi", "O", "O", "Bi", "I", "I", "Bi", "O", "O", "Bi", "I", "I", "Bi", "O", "O", "Bi", "I", "I", "Bi", "O", "O", "Bi", "I", "Mg", "Mg", "Se", "Se", "Se", "Se", "Se", "Se", "P", "P", "Mg", "Mg", "Se", "Se", "Se", "Se", "Se", "Se", "P", "P", "Mg", "Mg", "Se", "Se", "Se", "Se", "Se", "Se", "P", "P", "Mg", "Mg", "Se", "Se", "Se", "Se", "Se", "Se", "P", "P", "Mg", "Mg", "Se", "Se", "Se", "Se", "Se", "Se", "P", "P", "Mg", "Mg", "Se", "Se", "Se", "Se", "Se", "Se", "P", "P", "Mg", "Mg", "Se", "Se", "Se", "Se", "Se", "Se", "P", "P"], "cell": [[16.671676, 0.0, 0.0], [8.097632, 14.573028, 0.0], [0.0, 0.0, 27.062785]], "positions": [[13.95654, 13.115725, 7.0], [11.479609, 11.658423, 8.855105], [12.003571, 13.601493, 10.07838], [13.432578, 11.172655, 10.07838], [13.95654, 13.115725, 11.301655], [11.479609, 11.658423, 13.15676], [17.862478, 12.14419, 7.0], [15.385547, 10.686887, 8.855105], [15.909509, 12.629958, 10.07838], [17.338516, 10.20112, 10.07838], [17.862478, 12.14419, 11.301655], [15.385547, 10.686887, 13.15676], [21.768416, 11.172655, 7.0], [19.291485, 9.715352, 8.855105], [19.815447, 11.658423, 10.07838], [21.244454, 9.229585, 10.07838], [21.768416, 11.172655, 11.301655], [19.291485, 9.715352, 13.15676], [9.002678, 10.20112, 7.0], [6.525747, 8.743817, 8.855105], [7.049709, 10.686887, 10.07838], [8.478716, 8.258049, 10.07838], [9.002678, 10.20112, 11.301655], [6.525747, 8.743817, 13.15676], [12.908616, 9.229585, 7.0], [10.431685, 7.772282, 8.855105], [10.955647, 9.715352, 10.07838], [12.384654, 7.286514, 10.07838], [12.908616, 9.229585, 11.301655], [10.431685, 7.772282, 13.15676], [16.814554, 8.258049, 7.0], [14.337623, 6.800747, 8.855105], [14.861585, 8.743817, 10.07838], [16.290593, 6.314979, 10.07838], [16.814554, 8.258049, 11.301655], [14.337623, 6.800747, 13.15676], [4.048816, 7.286514, 7.0], [18.243562, 5.829211, 8.855105], [18.767523, 7.772282, 10.07838], [3.524854, 5.343444, 10.07838], [4.048816, 7.286514, 11.301655], [18.243562, 5.829211, 13.15676], [7.954754, 6.314979, 7.0], [5.477824, 4.857676, 8.855105], [6.001785, 6.800747, 10.07838], [7.430793, 4.371908, 10.07838], [7.954754, 6.314979, 11.301655], [5.477824, 4.857676, 13.15676], [11.860693, 5.343444, 7.0], [9.383762, 3.886141, 8.855105], [9.907723, 5.829211, 10.07838], [11.336731, 3.400373, 10.07838], [11.860693, 5.343444, 11.301655], [9.383762, 3.886141, 13.15676], [15.766631, 4.371908, 7.0], [13.2897, 2.914606, 8.855105], [13.813662, 4.857676, 10.07838], [15.242669, 2.428838, 10.07838], [15.766631, 4.371908, 11.301655], [13.2897, 2.914606, 13.15676], [3.000893, 3.400373, 7.0], [17.195638, 1.94307, 8.855105], [17.7196, 3.886141, 10.07838], [2.476931, 1.457303, 10.07838], [3.000893, 3.400373, 11.301655], [17.195638, 1.94307, 13.15676], [6.906831, 2.428838, 7.0], [4.4299, 0.971535, 8.855105], [4.953862, 2.914606, 10.07838], [6.382869, 0.485768, 10.07838], [6.906831, 2.428838, 11.301655], [4.4299, 0.971535, 13.15676], [10.812769, 1.457303, 7.0], [8.335838, -0.0, 8.855105], [8.8598, 1.94307, 10.07838], [18.38644, 14.087261, 10.07838], [10.812769, 1.457303, 11.301655], [8.335838, -0.0, 13.15676], [14.718707, 0.485768, 7.0], [20.339409, 13.601493, 8.855105], [12.765738, 0.971535, 10.07838], [22.292378, 13.115725, 10.07838], [14.718707, 0.485768, 11.301655], [20.339409, 13.601493, 13.15676], [10.050601, 14.087261, 7.0], [7.573671, 12.629958, 8.855105], [0.0, 0.0, 10.07838], [9.52664, 12.14419, 10.07838], [10.050601, 14.087261, 11.301655], [7.573671, 12.629958, 13.15676], [20.384031, 10.579306, 18.30065], [17.956991, 13.355121, 18.392895], [18.386513, 11.237309, 20.062785], [9.396784, 0.84776, 16.63076], [17.223697, 7.823249, 20.062785], [19.954509, 12.697118, 16.63076], [14.858407, 10.595498, 20.062785], [16.422048, 11.947455, 16.63076], [16.822872, 9.885352, 19.45423], [16.822872, 9.885352, 17.239315], [15.688754, 6.415584, 18.30065], [13.261714, 9.191398, 18.392895], [13.691236, 7.073587, 20.062785], [12.799139, 11.257066, 16.63076], [12.52842, 3.659527, 20.062785], [15.259232, 8.533395, 16.63076], [10.163129, 6.431776, 20.062785], [11.726771, 7.783733, 16.63076], [12.127595, 5.72163, 19.45423], [12.127595, 5.72163, 17.239315], [10.993477, 2.251861, 18.30065], [8.566436, 5.027676, 18.392895], [8.995959, 2.909864, 20.062785], [8.103862, 7.093344, 16.63076], [15.930775, 14.068832, 20.062785], [10.563955, 4.369673, 16.63076], [5.467852, 2.268054, 20.062785], [7.031494, 3.620011, 16.63076], [7.432318, 1.557907, 19.45423], [7.432318, 1.557907, 17.239315], [14.395832, 12.661167, 18.30065], [3.871159, 0.863954, 18.392895], [12.398314, 13.31917, 20.062785], [3.408584, 2.929622, 16.63076], [11.235497, 9.90511, 20.062785], [5.868677, 0.20595, 16.63076], [8.870207, 12.677359, 20.062785], [10.433849, 14.029317, 16.63076], [10.834673, 11.967213, 19.45423], [10.834673, 11.967213, 17.239315], [9.700555, 8.497445, 18.30065], [7.273514, 11.27326, 18.392895], [7.703036, 9.155448, 20.062785], [23.482616, 13.338927, 16.63076], [6.54022, 5.741388, 20.062785], [9.271032, 10.615256, 16.63076], [20.846606, 8.513637, 20.062785], [5.738571, 9.865594, 16.63076], [6.139396, 7.803491, 19.45423], [6.139396, 7.803491, 17.239315], [5.005277, 4.333722, 18.30065], [19.249913, 7.109537, 18.392895], [3.007759, 4.991726, 20.062785], [18.787339, 9.175205, 16.63076], [1.844943, 1.577665, 20.062785], [4.575755, 6.451534, 16.63076], [16.151329, 4.349915, 20.062785], [17.71497, 5.701872, 16.63076], [18.115795, 3.639769, 19.45423], [18.115795, 3.639769, 17.239315], [0.31, 0.17, 18.30065], [14.554636, 2.945815, 18.392895], [14.984158, 0.828003, 20.062785], [14.092061, 5.011483, 16.63076], [21.918974, 11.986971, 20.062785], [16.552154, 2.287812, 16.63076], [11.456052, 0.186192, 20.062785], [13.019693, 1.53815, 16.63076], [21.51815, 14.049075, 19.45423], [21.51815, 14.049075, 17.239315]]}, "relaxed": {"symbols": ["I", "Bi", "O", "O", "Bi", "I", "I", "Bi", "O", "O", "Bi", "I", "I", "Bi", "O", "O", "Bi", "I", "I", "Bi", "O", "O", "Bi", "I", "I", "Bi", "O", "O", "Bi", "I", "I", "Bi", "O", "O", "Bi", "I", "I", "Bi", "O", "O", "Bi", "I", "I", "Bi", "O", "O", "Bi", "I", "I", "Bi", "O", "O", "Bi", "I", "I", "Bi", "O", "O", "Bi", "I", "I", "Bi", "O", "O", "Bi", "I", "I", "Bi", "O", "O", "Bi", "I", "I", "Bi", "O", "O", "Bi", "I", "I", "Bi", "O", "O", "Bi", "I", "I", "Bi", "O", "O", "Bi", "I", "Mg", "Mg", "Se", "Se", "Se", "Se", "Se", "Se", "P", "P", "Mg", "Mg", "Se", "Se", "Se", "Se", "Se", "Se", "P", "P", "Mg", "Mg", "Se", "Se", "Se", "Se", "Se", "Se", "P", "P", "Mg", "Mg", "Se", "Se", "Se", "Se", "Se", "Se", "P", "P", "Mg", "Mg", "Se", "Se", "Se", "Se", "Se", "Se", "P", "P", "Mg", "Mg", "Se", "Se", "Se", "Se", "Se", "Se", "P", "P", "Mg", "Mg", "Se", "Se", "Se", "Se", "Se", "Se", "P", "P"], "cell": [[16.671676, 0.0, 0.0], [8.097632, 14.573028, 0.0], [0.0, 0.0, 27.293511]], "positions": [[13.956481, 13.114599, 7.000356], [11.479133, 11.657449, 8.847264], [12.003792, 13.601561, 10.054998], [13.432137, 11.17118, 10.056505], [13.957659, 13.119364, 11.266013], [11.467698, 11.660967, 13.108769], [17.861918, 12.144027, 7.001323], [15.383072, 10.688158, 8.845511], [15.90856, 12.628387, 10.055972], [17.336678, 10.202224, 10.055739], [17.859483, 12.143378, 11.261833], [15.377362, 10.68063, 13.117536], [21.766942, 11.173281, 7.000394], [19.291299, 9.713229, 8.846059], [19.815489, 11.66048, 10.054546], [21.245506, 9.230887, 10.053523], [21.766685, 11.168736, 11.262137], [19.303748, 9.728468, 13.094398], [9.002356, 10.199858, 7.0], [6.526453, 8.743918, 8.845872], [7.048258, 10.685207, 10.053841], [8.476988, 8.255313, 10.053746], [9.003504, 10.203454, 11.265997], [6.529876, 8.733032, 13.108782], [12.908224, 9.22906, 7.00073], [10.430142, 7.772229, 8.84766], [10.955637, 9.714854, 10.055356], [12.384895, 7.285873, 10.056817], [12.910418, 9.229412, 11.265402], [10.418489, 7.769614, 13.111168], [16.81388, 8.258089, 7.001362], [14.33575, 6.800438, 8.844786], [14.860432, 8.743285, 10.056047], [16.28755, 6.316134, 10.054622], [16.811052, 8.257526, 11.262139], [14.334873, 6.804911, 13.120694], [20.719014, 7.287055, 7.000413], [18.243855, 5.82793, 8.846712], [18.76675, 7.773602, 10.053572], [3.526714, 5.343777, 10.052913], [4.048947, 7.282139, 11.263556], [18.254914, 5.835775, 13.088668], [7.954693, 6.313575, 7.000198], [5.478037, 4.857245, 8.845998], [6.001255, 6.799244, 10.054885], [7.428913, 4.369052, 10.055056], [7.954274, 6.319088, 11.267014], [5.477881, 4.853137, 13.118441], [11.860114, 5.343108, 7.000765], [9.38195, 3.887319, 8.847293], [9.907661, 5.828023, 10.0556], [11.336814, 3.400472, 10.056429], [11.860962, 5.343128, 11.265272], [9.371897, 3.876556, 13.110269], [15.765752, 4.372165, 7.000625], [13.288533, 2.913569, 8.844924], [13.813122, 4.858473, 10.056297], [15.240892, 2.430816, 10.054961], [15.763287, 4.370747, 11.261528], [13.290409, 2.925966, 13.116177], [2.999722, 3.40082, 7.000257], [17.195908, 1.942642, 8.846323], [17.718039, 3.886337, 10.054102], [2.47831, 1.45772, 10.052193], [3.002345, 3.396373, 11.263859], [17.20738, 1.937458, 13.093543], [6.907059, 2.427385, 7.000201], [4.429686, 0.970276, 8.846271], [4.953833, 2.914161, 10.055289], [6.381542, 0.483336, 10.055694], [6.906984, 2.433498, 11.267022], [4.423275, 0.9724, 13.116115], [10.812133, 1.45689, 7.001196], [8.334342, 0.002093, 8.846612], [8.858978, 1.941645, 10.055745], [18.385488, 14.087399, 10.056115], [10.812373, 1.457918, 11.264117], [16.422034, 14.562109, 13.113201], [14.717406, 0.486248, 7.000612], [20.338255, 13.599808, 8.845622], [12.765884, 0.973745, 10.055172], [22.292353, 13.117252, 10.054614], [14.71562, 0.482828, 11.261727], [20.348855, 13.619342, 13.102059], [10.04981, 14.087069, 7.000152], [7.574233, 12.629866, 8.845751], [24.76788, 14.571837, 10.051595], [9.52601, 12.142271, 10.052744], [10.050995, 14.086378, 11.265208], [7.583659, 12.619913, 13.103337], [20.393686, 10.584474, 18.544172], [17.954659, 13.355467, 18.580458], [18.402556, 11.260882, 20.287806], [9.423582, 0.867677, 16.841821], [17.230097, 7.826148, 20.290378], [19.931821, 12.663771, 16.851706], [14.842694, 10.591064, 20.285214], [16.428604, 11.94808, 16.827791], [16.821253, 9.887697, 19.673161], [16.821726, 9.882676, 17.454321], [15.702907, 6.407506, 18.549348], [13.264077, 9.188797, 18.588755], [13.713033, 7.095339, 20.293381], [12.821444, 11.26138, 16.837835], [12.533715, 3.661287, 20.29301], [15.245095, 8.509203, 16.828165], [10.151889, 6.421704, 20.288879], [11.731864, 7.786023, 16.843376], [12.132977, 5.724508, 19.673978], [12.136474, 5.722715, 17.454903], [10.992947, 2.26761, 18.552959], [8.576424, 5.028137, 18.582141], [9.009838, 2.935297, 20.28919], [8.116229, 7.100819, 16.818905], [15.933914, 14.070317, 20.285567], [10.555568, 4.352034, 16.832084], [5.455329, 2.264115, 20.282137], [7.028724, 3.616571, 16.823256], [7.433186, 1.558764, 19.666281], [7.436279, 1.556153, 17.446066], [14.409396, 12.666309, 18.522662], [3.868097, 0.859315, 18.600349], [12.418576, 13.33746, 20.28132], [3.412386, 2.937096, 16.815659], [11.239302, 9.909307, 20.28322], [5.853134, 0.183452, 16.831943], [8.860342, 12.673233, 20.286408], [10.430224, 14.029374, 16.821452], [10.835537, 11.969445, 19.659313], [10.835526, 11.965151, 17.437384], [9.705097, 8.491835, 18.539547], [7.283501, 11.28441, 18.594169], [7.723668, 9.176312, 20.281502], [23.489399, 13.350691, 16.837754], [6.543835, 5.741546, 20.27424], [9.254127, 10.58839, 16.821359], [20.834799, 8.503849, 20.283112], [5.733624, 9.877496, 16.84158], [6.140349, 7.80534, 19.662828], [6.138829, 7.808393, 17.441506], [4.997, 4.334048, 18.522006], [19.252411, 7.106385, 18.579302], [3.028916, 5.012498, 20.286266], [18.800095, 9.175075, 16.852863], [1.850039, 1.574956, 20.287732], [4.554044, 6.437373, 16.820339], [16.139872, 4.337711, 20.293511], [17.700385, 5.700385, 16.857147], [18.118705, 3.638711, 19.674239], [18.112222, 3.635755, 17.457556], [0.295954, 0.171865, 18.545585], [14.546332, 2.945941, 18.595341], [14.997337, 0.850734, 20.291459], [14.112063, 5.015614, 16.840739], [21.925154, 11.988838, 20.292941], [16.519943, 2.267025, 16.859204], [11.43852, 0.178016, 20.290058], [13.007767, 1.529986, 16.833355], [21.514013, 14.04962, 19.675682], [21.511051, 14.044713, 17.458727]]}}, "notes_on_the_results": {"warnings": ["One barrier is too near zero for this method to settle the type of alignment."]}, "run_times": ["r²SCAN+rVV10 relaxation of a free sheet in VASP, on 8×8 k-points (6 atoms): 801 s on 16 vCPUs (AMD EPYC).", "r²SCAN and HSE06 bands of a free sheet in VASP, on 12×12 k-points (6 atoms): 904 s on 16 vCPUs (AMD EPYC).", "r²SCAN bands of a free sheet with spin–orbit coupling in VASP, on 24×24 k-points (6 atoms): 662 s on 16 vCPUs (AMD EPYC).", "r²SCAN+rVV10 relaxation of a free sheet in VASP, on 5×5 k-points (10 atoms): 981 s on 16 vCPUs (AMD EPYC).", "r²SCAN and HSE06 bands of a free sheet in VASP, on 6×6 k-points (10 atoms): 376 s on 60 vCPUs (AMD EPYC).", "r²SCAN bands of a free sheet with spin–orbit coupling in VASP, on 6×6 k-points (10 atoms): 113 s on 60 vCPUs (AMD EPYC).", "r²SCAN+rVV10 search for the stack's spacing in VASP, on 2×2 k-points (160 atoms): 5,230 s on 60 vCPUs (Intel Xeon).", "r²SCAN+rVV10 relaxation of the stack in VASP, on 2×2 k-points, 3 runs (160 atoms): 4,519 to 10,379 s each on 60 vCPUs (Intel Xeon).", "r²SCAN+rVV10 energy and dipole of the stack in VASP, on 2×2 k-points (160 atoms): 4,416 s on 60 vCPUs (AMD EPYC).", "r²SCAN+rVV10 energy and dipole of the stack's lower sheet in VASP, on 2×2 k-points (90 atoms): 2,894 s on 60 vCPUs (AMD EPYC).", "r²SCAN+rVV10 energy and dipole of the stack's upper sheet in VASP, on 2×2 k-points (70 atoms): 1,473 s on 60 vCPUs (Intel Xeon)."]}